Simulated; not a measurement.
{"formula": "Y2ZnSnGe", "space_group": "Pmmn", "property": "relaxed structure and formation energy", "method": {"name": "r²SCAN", "program": "dft", "known_error": "On alloys and other crystals with few anions or none in our tests, it missed measured formation enthalpies by 0.05 eV per atom and volumes by 1.5% on average. Its competing phases and elements may have used any of our builds. Put on one zero, their energies agreed within 0.13 meV per atom in nine of ten, but about one magnetic run in fifty ended in another state."}, "notes": ["A learned potential took the relaxation's first steps, and DFT finished it. No distortion of lower symmetry was looked for, except any that an order of spins or orbitals brings, so the crystal may be unstable against one.", "The values with spin–orbit coupling rest on a further run, with no atom moved. All the others leave it out.", "The hull is built from a list of measured and predicted phases of these elements, in the same method. Most of those were relaxed by a learned potential and then loosely by DFT, which in a few left the potential's cell as it was.", "In our tests the cohesive energies of 22 transition metals missed by 0.4 eV per atom on average, and a compound carries its elements' errors in proportion.", "The states at the Fermi level are averaged over about 0.1 eV.", "Our list of phases has no other structure of this formula, so none was compared.", "r²SCAN puts grey tin, the reference for Sn, about 0.1 eV per atom too far below white tin, the metal (against the real difference in Mehl et al., arXiv:2010.07168). So a metal's formation energy can be about 0.1 eV too high for each Sn atom, as our fit to measured intermetallics also finds, with a wide scatter. That changes its energy above the hull only where elemental Sn is a competing phase."], "values": {"formation_energy_eV_per_atom": -0.743, "energy_above_hull_meV_per_atom": 64, "cohesive_energy_eV_per_atom": 4.11, "band_gap_eV": 0.0, "states_at_fermi_level_per_eV_per_atom": 0.24, "unenhanced_sommerfeld_coefficient_mJ_per_K2_per_mol_of_atoms": 0.57, "density_g_per_cm3": 5.92, "volume_Å3_per_atom": 24.39, "magnetic_order": "none", "formation_energy_with_spin_orbit_eV_per_atom": -0.744, "band_gap_with_spin_orbit_eV": 0.0, "states_at_fermi_level_with_spin_orbit_per_eV_per_atom": 0.25, "dimensions_of_bonding": 3, "is_polar": false, "nearest_neighbours_Å": {"Zn–Ge": 2.45, "Zn–Sn": 2.63, "Y–Ge": 2.95}, "neighbours": {"Y": "3 Ge (1 at 2.95 and 2 at 3.02 Å), 3 Zn (2 at 3.17 and 1 at 3.40 Å), 3 Sn (2 at 3.20 and 1 at 3.39 Å) and 1 Y at 3.60 Å", "Zn": "1 Ge at 2.45 Å, 2 Sn at 2.63 Å and 6 Y (4 at 3.17 and 2 at 3.40 Å)", "Sn": "2 Zn at 2.63 Å (113° apart) and 6 Y (4 at 3.20 and 2 at 3.39 Å)", "Ge": "1 Zn at 2.45 Å and 6 Y (2 at 2.95 and 4 at 3.02 Å)"}, "lowest_mixture_of_other_formulas": [{"formula": "YZnGe", "space_group": "P6_3/mmc", "share_of_atoms": 0.6, "formation_energy_eV_per_atom": -0.776, "structure_is_from": "the Materials Project"}, {"formula": "YSn", "space_group": "Cmcm", "share_of_atoms": 0.4, "formation_energy_eV_per_atom": -0.853, "structure_is_by_analogy": true}], "energy_above_that_mixture_meV_per_atom": 64}, "structure": {"origin_choice": 2, "cell": {"a": 4.385, "b": 7.359, "c": 7.559}, "sites": [["Y", "4e", 0.25, 0.5052, 0.2189], ["Zn", "2a", 0.25, 0.25, 0.5944], ["Sn", "2b", 0.25, 0.75, 0.5982], ["Ge", "2a", 0.25, 0.25, 0.9183]], "relaxed_in": "r²SCAN", "before_relaxation": {"source": "a calculated one from the Alexandria database", "space_group": "Pmmn", "origin_choice": 2, "cell": {"a": 4.425, "b": 7.335, "c": 7.588}, "sites": [["Y", "4e", 0.25, 0.5059, 0.2189], ["Zn", "2a", 0.25, 0.25, 0.5933], ["Sn", "2b", 0.25, 0.75, 0.6023], ["Ge", "2a", 0.25, 0.25, 0.9198]]}}, "notes_on_the_results": {"notes": ["The formation energy is relative to hcp Y (ferromagnetic in r²SCAN, unlike the real metal; the moments lower that metal by about 40 meV per Y atom), hcp Zn, grey Sn and diamond Ge.", "No lower state came from starting with parallel spins.", "Its electrons could fill whole bands, but these overlap the next by at least 1.46 eV."]}, "run_times": {"relaxation_and_ground_state": ["The learned potential PET-MAD, first guess at the structure, which DFT may not use (10 atoms): 21 s on 4 vCPUs (AMD EPYC).", "r²SCAN single point, 5 runs (10 atoms): from 11 s (128 k-points, light settings) to 28 s (400 k-points) on 4 vCPUs (AMD EPYC), summing to 96 s.", "r²SCAN relaxation (10 atoms, 160 k-points, 5 steps): 10 s on 16 vCPUs (AMD EPYC).", "r²SCAN single point with band energies (10 atoms, 180 k-points, bands at 186 k-points): 14 s on 16 vCPUs (AMD EPYC).", "r²SCAN single point with density of states (10 atoms, 108 k-points, 864-point k-mesh for the density of states): 10 s on 16 vCPUs (AMD EPYC).", "r²SCAN+SOC single point with density of states (10 atoms, 108 k-points, 864-point k-mesh for the density of states): 32 s on 16 vCPUs (AMD EPYC).", "Together these used 25 vCPU-minutes."]}}